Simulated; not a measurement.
{"material": "amorphous Ta₆₄Zr₂₆Al₁₀ oxide", "nominal_atomic_percent": {"Al": 3.06, "O": 69.42, "Ta": 19.57, "Zr": 7.95}, "how_its_cells_were_made": "The learned potential PET-MAD-S 1.6 cooled 6 melts of about 99 atoms (starting temperature 4200 to 4500 K) at 93 to 99 K/ps, with its pressure corrected to DFT's, to 45% of their starting temperature, and then to 300 K in a few ps. VASP, in r²SCAN+rVV10 without spin, then relaxed each glass's atoms and volume at 0 K. Springs kept the hot anions from pairing. So fast a quench leaves more disorder than a real glass has, and the composition may really crystallise or unmix.", "cell": "Number 1 of 6. One cell's values scatter about the glass's.", "atoms_in_the_cell": {"Al": 3, "O": 68, "Ta": 19, "Zr": 8}, "structure": {"method": "A learned potential's quench, last relaxed in r²SCAN+rVV10 by our DFT code.", "cubic_cell_side_angstrom": 10.782, "positions_angstrom": {"Al": [[9.44, 9.37, 10.69], [6.07, 1.69, 1.16], [5.72, 1.51, 6.73]], "O": [[2.07, 4.56, 7.29], [9.22, 3.97, 9.53], [0.82, 2.0, 3.28], [4.86, 8.63, 1.44], [5.53, 9.12, 9.22], [10.36, 1.4, 9.33], [5.71, 6.93, 4.86], [6.56, 6.59, 0.99], [5.81, 3.95, 3.48], [4.67, 1.44, 2.4], [3.05, 10.13, 9.97], [5.49, 0.36, 0.17], [6.45, 5.84, 7.17], [3.71, 5.61, 5.51], [9.39, 5.05, 2.92], [1.56, 2.19, 5.92], [2.23, 3.51, 1.25], [7.3, 1.88, 2.57], [7.56, 9.23, 0.3], [9.68, 1.11, 6.59], [3.29, 0.61, 4.38], [9.37, 4.31, 6.79], [2.34, 4.57, 3.47], [6.54, 0.95, 5.24], [9.99, 2.93, 1.29], [0.71, 10.74, 4.9], [8.61, 10.12, 9.11], [7.56, 1.61, 10.66], [7.76, 7.22, 9.0], [10.31, 6.44, 8.38], [10.21, 9.05, 6.71], [4.16, 5.41, 1.82], [10.75, 8.71, 3.14], [2.3, 9.94, 2.36], [4.08, 0.9, 6.94], [6.51, 0.83, 8.12], [2.3, 7.48, 9.06], [9.75, 10.52, 1.19], [8.01, 7.57, 3.06], [5.0, 6.72, 9.84], [1.23, 0.12, 7.71], [2.5, 9.21, 5.9], [0.39, 4.06, 4.82], [8.67, 6.7, 6.17], [2.53, 7.4, 3.86], [9.46, 0.67, 3.77], [2.36, 2.07, 9.24], [0.71, 5.94, 2.0], [10.45, 6.7, 4.49], [4.13, 4.44, 9.78], [0.17, 9.68, 9.63], [6.53, 10.06, 2.74], [9.07, 3.03, 4.36], [5.2, 3.23, 0.88], [6.77, 8.61, 6.88], [7.56, 5.04, 4.61], [1.27, 0.92, 0.73], [9.67, 7.77, 0.79], [7.41, 4.28, 1.26], [1.29, 4.92, 9.71], [2.5, 7.54, 0.93], [3.87, 3.19, 4.91], [4.62, 9.06, 4.45], [1.55, 6.97, 6.35], [4.35, 7.67, 7.23], [6.83, 4.72, 9.49], [8.1, 9.43, 4.8], [5.96, 3.22, 6.67]], "Ta": [[10.55, 1.81, 5.02], [6.72, 8.29, 1.66], [7.68, 3.77, 2.98], [1.32, 6.23, 8.14], [9.26, 2.41, 10.44], [9.88, 7.13, 2.5], [1.55, 0.38, 9.8], [2.59, 6.37, 2.31], [9.43, 5.12, 5.15], [2.54, 3.67, 10.16], [2.56, 0.42, 6.03], [6.67, 10.59, 9.62], [2.33, 4.11, 5.49], [10.12, 10.49, 7.86], [7.6, 0.28, 3.93], [3.81, 7.68, 5.47], [5.77, 5.0, 0.1], [7.35, 7.79, 5.37], [6.04, 7.35, 8.29]], "Zr": [[4.0, 3.34, 2.68], [3.69, 8.29, 10.3], [4.13, 10.27, 2.88], [0.45, 3.86, 2.55], [0.47, 0.02, 2.44], [5.6, 4.69, 5.52], [0.64, 8.5, 5.19], [8.48, 5.44, 8.29]]}}, "density": {"method": "The volume that VASP's r²SCAN+rVV10 gave after the learned potential's quench.", "known_error": "It was 4% from the measured density (root mean square) in 45 oxide glasses and dense films.", "g_per_cm3": 7.07}, "thermal_conductivity": {"method": "Calculated by the harmonic theory of Allen and Feldman, in r²SCAN+rVV10 without spin, by our plane-wave PAW DFT code. That relaxed the cell's atoms again at its volume, to 0.003 eV/Å, and found its force constants by perturbation theory, at 500 eV and Γ. They were interpolated to 4×4×4 wavevectors, with the long-ranged forces of the Born charges. A mode's diffusivity sums its couplings to the others by the heat flux, and we gave that sum's delta function a Gaussian's standard deviation of 1.2 meV, which is four spacings of the lower half of the modes. The modes have Bose–Einstein statistics, and the structure is frozen at every temperature. Anharmonicity, the long free paths of sound waves, any electrons' heat and a film's interfaces are left out.", "known_error": "It usually reads low, and it failed its check on films. For about 55 bulk oxide glasses at room temperature, it gave a median 0.8 of the measured value, and 0.65 to 1.1 for eight in ten. About a quarter of those were measured as diffusivities, which we multiplied by our own heat capacities. For 19 oxide and nitride films the median was 0.8 too, but that range was 0.5 to 1.6, and it predicted the changes between one laboratory's films no better than assuming none. In–Zn and In–Ga–Zn oxides read 0.45 to 0.75, and no oxide of Hf or Zr could be checked. Other temperatures are nearly unchecked, and the cold values can be much lower still, as Si₃N₄'s was at 100 K.", "at_300_k_w_per_m_k": 0.756, "along_x_y_and_z_at_300_k_w_per_m_k": [0.773, 0.782, 0.714], "by_temperature_w_per_m_k": {"100 K": 0.375, "150 K": 0.516, "200 K": 0.621, "250 K": 0.698, "300 K": 0.756, "400 K": 0.832, "500 K": 0.877, "600 K": 0.904}}, "dielectric_response": {"method": "Perturbation theory in r²SCAN+rVV10 by our DFT code, on a shifted 2×2×2 mesh, with the ions' part from the harmonic modes at Γ. One soft mode can dominate that part in a cell.", "known_error": "These weren't themselves checked against measurements. In 356 oxide cells both constants were a median 2% above those of a method in VASP, whose static constant erred by about 25% against measured oxides. That one was 1.6 to 1.8 times too high for five of nine films with much La or Zr, and only 0.4 to 0.6 of the four highest measured constants, those of Nb₂O₅, SrTa₂O₆, LaLuO₃ and a bismuth borate.", "electronic_dielectric_constant": 4.34, "static_dielectric_constant": 17.2, "mean_born_charges_e": {"Al": 3.44, "O": -2.4, "Ta": 5.78, "Zr": 5.39}}, "run_times": ["r²SCAN+rVV10 relaxation, perturbation theory with a field and Allen–Feldman sums in our DFT code (98 atoms): 675 s on 16 vCPUs (AMD EPYC)."]}